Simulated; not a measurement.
{"formula": "Cs2Mg(H2P2O7)2·2H2O", "space_group": "P-1", "property": "Seebeck coefficient against doping and temperature", "of": {"carriers": "holes"}, "method": {"name": "Boltzmann equation at a constant relaxation time, on r²SCAN's bands with spin–orbit coupling", "program": "The DFT code and BoltzTraP2 26.3.1", "known_error": "In our only tests with gaps over 1 eV in r²SCAN, on three oxides and TiCoSb, whose gaps reach 2.2 eV, it fell short of all 14 measured coefficients, typically by a third."}, "notes": ["BoltzTraP2 interpolated the bands from 130 k-points that symmetry leaves distinct, and misses further points near the edges by about 1 meV.", "Each mass is that of one parabolic band with as many holes and the same conductivity or Seebeck coefficient.", "While one sign of carrier conducts, the coefficient depends on how the relaxation time changes with energy, and not on its length. The second set of values has scattering in proportion to the density of states, which in doped crystals missed measurements by more, nearly always falling short, and sometimes had the wrong sign.", "Doping only moves the Fermi level in the static crystal's bands, which is crude at 10²¹ per cm³. Phonon drag and polarons are left out, and whether the crystal can be so doped or so heated isn't calculated.", "The remaining notes are on the crystal's structure and ground state.", "The gap in r²SCAN is typically 20 to 30% too narrow, by our tests."], "caution": "Some of these results are doubtful; see the notes after them.", "structure": {"cell": {"a": 7.057, "b": 7.459, "c": 7.98, "alpha": 83.64, "beta": 68.87, "gamma": 87.53}, "sites": [["Cs", "2i", 0.4099, 0.795, 0.2207], ["Mg", "1a", 0, 0, 0], ["H", "2i", 0.1164, 0.1952, 0.6553], ["H", "2i", 0.1271, 0.3226, 0.7971], ["H", "2i", 0.2224, 0.471, 0.0489], ["H", "2i", 0.3995, 0.2498, 0.4041], ["P", "2i", 0.1277, 0.2457, 0.2612], ["P", "2i", 0.2732, 0.6958, 0.7532], ["O", "2i", 0.0797, 0.2054, 0.784], ["O", "2i", 0.1136, 0.7233, 0.6482], ["O", "2i", 0.1665, 0.1219, 0.1162], ["O", "2i", 0.1977, 0.1819, 0.4144], ["O", "2i", 0.2228, 0.4356, 0.1764], ["O", "2i", 0.2374, 0.5095, 0.854], ["O", "2i", 0.2557, 0.8487, 0.8651], ["O", "2i", 0.473, 0.7031, 0.5839]], "relaxed_in": "r²SCAN", "starting_structure": "a measured one from the Crystallography Open Database"}, "values": {"net_doping_per_cm3": [1e+18, 1e+19, 1e+20, 1e+21], "seebeck_coefficient_microvolt_per_K": {"300 K": [780, 582, 382, 177], "600 K": [808, 610, 411, 209], "900 K": [838, 639, 441, 242]}, "seebeck_coefficient_with_scattering_by_density_of_states_microvolt_per_K": {"300 K": [798, 599, 400, 196], "600 K": [832, 634, 435, 235], "900 K": [871, 673, 475, 277]}, "seebeck_coefficient_by_axis_microvolt_per_K": {"best conducting": {"300 K": [780, 582, 382, 176], "600 K": [804, 606, 407, 204], "900 K": [829, 630, 432, 232]}, "second": {"300 K": [779, 581, 382, 177], "600 K": [806, 608, 409, 207], "900 K": [836, 638, 439, 243]}, "third": {"300 K": [783, 585, 387, 187], "600 K": [879, 681, 483, 290], "900 K": [928, 730, 532, 330]}}, "conductivity_over_relaxation_time_1e18_per_ohm_m_s": {"300 K": [0.00059, 0.0059, 0.059, 0.54], "600 K": [0.00038, 0.0038, 0.037, 0.35], "900 K": [0.0003, 0.003, 0.029, 0.28]}, "conductivity_over_relaxation_time_by_axis_1e18_per_ohm_m_s": {"best conducting": {"300 K": [0.0014, 0.014, 0.14, 1.3], "600 K": [0.00087, 0.0086, 0.086, 0.79], "900 K": [0.00066, 0.0066, 0.065, 0.61]}, "second": {"300 K": [0.00033, 0.0033, 0.032, 0.29], "600 K": [0.00021, 0.0021, 0.021, 0.19], "900 K": [0.00016, 0.0016, 0.016, 0.15]}, "third": {"300 K": [7e-05, 0.0007, 0.0069, 0.062], "600 K": [5.8e-05, 0.00058, 0.0058, 0.056], "900 K": [6.8e-05, 0.00068, 0.0068, 0.069]}}, "fermi_level_below_the_valence_band_top_eV": {"300 K": [-0.21, -0.15, -0.09, -0.02], "600 K": [-0.43, -0.32, -0.2, -0.07], "900 K": [-0.67, -0.49, -0.31, -0.13]}, "conductivity_mass_in_electron_masses": {"300 K": [48, 48, 48, 53], "600 K": [75, 75, 75, 81], "900 K": [95, 95, 96, 100]}, "seebeck_mass_in_electron_masses": {"300 K": [9.2, 9.2, 9.1, 7.8], "600 K": [5.7, 5.7, 5.7, 5.2], "900 K": [4.8, 4.8, 4.8, 4.6]}, "highest_power_factor_over_relaxation_time_1e10_W_per_m_K2_s": {"300 K": 1.7, "600 K": 1.5, "900 K": 1.6}, "doping_at_that_power_factor_per_cm3": {"300 K": 8e+20, "600 K": 1e+21, "900 K": 1e+21}, "seebeck_coefficient_at_that_power_factor_microvolt_per_K": {"300 K": 202, "600 K": 209, "900 K": 242}, "gap_of_these_bands_eV": 6.15}, "ground_state": {"method": "r²SCAN", "program": "dft", "energy_above_hull_meV_per_atom": 0, "magnetic_order": "none"}, "notes_on_the_results": {"notes": ["The holes are so heavy that they may hop rather than move in bands, which the calculation assumes.", "The bands have a gap of 6.15 eV, against a gap of 6.15 eV without spin–orbit coupling.", "Within 0.3 eV of their top, the valence bands have maxima at the zone-boundary point k = (0, 0.5, 0.5) (one valley), at the zone-boundary point k = (0.5, 0, 0.5) (one valley, 0.06 eV lower) and at the zone-boundary point k = (0.5, 0, 0) (one valley, 0.21 eV lower). Here k is in the reciprocal axes of the conventional cell. Valleys with a barrier of under 15 meV between them count as one.", "The values without an axis are for grains of all orientations side by side. In so low a symmetry the axes are the conductivity's principal ones, which are found anew at each doping and temperature. It can conduct under 5% as well along the third as it does at best, so the coefficient there is of little use.", "The highest power factor is sought among the dopings of 10¹⁷ to 10²¹ per cm³ that give the coefficient the carriers' own sign, and leave the Fermi level within 0.5 eV of the gap. At 600 and 900 K it is still rising at one of those limits."]}, "run_times": {"this_property": ["r²SCAN+SOC single point with band energies, 3 runs (31 atoms, 36 k-points): from 34 s (bands at 7 k-points) to 1.7 min (bands at 102 k-points) on 16 vCPUs (Intel Xeon), summing to 3.6 min.", "BoltzTraP2, band interpolation and Boltzmann transport (31 atoms, 16 bands, 130 irreducible k-points): 8 s on 4 vCPUs (AMD EPYC).", "BoltzTraP2, band interpolation and search for valleys (31 atoms, 16 bands, 130 irreducible k-points): 3 s on 4 vCPUs (AMD EPYC).", "Together these used 59 vCPU-minutes."]}}